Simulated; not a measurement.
{"formula": "Ga0.633Mn0.367Sb", "space_group": "F-43m", "property": "random alloy", "of": {"alloy": "Ga1-xMnxSb", "x": 0.367}, "method": {"name": "r²SCAN+rVV10 on a special quasirandom cell of 60 atoms, at 0 K and without the entropy of mixing", "program": "The DFT code, and icet 4.0 for the arrangement", "known_error": "We have no test on such alloys, and in our tests on eight alloys of two metals, the mixing energy missed the measured or fitted one by 17 meV per atom on average, and by 48 in Cu–Au."}, "notes": ["The cell's spins were started in the ferromagnetic order that was found for MnSb. No other start was tried, so a lower state may exist, and a real alloy's spins may be disordered. The mixing energy is taken from each end member's own lowest state, which for GaSb has no moments.", "In our tests on metals, r²SCAN made strong magnets' moments 14% too large on average, and gave moments to many that have no magnetic order, which can also shift a mixing energy.", "Without a U, r²SCAN's gap in a compound with moments on an open d shell can be several times too narrow, or missing.", "The distances are means over each shared site's 4 nearest atoms."], "values": {"mixing_energy_meV_per_atom": 19.7, "interaction_parameter_eV_per_shared_site": 0.17, "formation_energy_eV_per_atom": -0.061, "net_spin_moment_μB_per_atom": 0.73, "mean_sizes_of_spin_moments_in_atomic_spheres_μB": {"Mn": 4.06, "Sb": 0.09}, "density_g_per_cm3": 5.37, "volume_Å3_per_atom": 28.77, "volume_above_vegards_law_percent": 0.0, "mean_nearest_neighbour_distances_Å": {"Ga–Sb": 2.65, "Mn–Sb": 2.67}}, "structure": {"cell": {"a": 6.128}, "sites": [[{"Ga": 0.633, "Mn": 0.367}, "4a", 0, 0, 0], ["Sb", "4c", 0.25, 0.25, 0.25]], "relaxed_in": "r²SCAN+rVV10", "starting_structure": "one between the relaxed GaSb and MnSb, both begun in the structure of GaSb, which is a calculated one from the Materials Project"}, "ground_state": {"method": "r²SCAN+rVV10", "program": "dft", "energy_above_hull_meV_per_atom": 157}, "notes_on_the_results": {"notes": ["The cell has no gap in r²SCAN+rVV10, so HSE06 wasn't run.", "Among measured and predicted phases the hull is of GaSb (F-43m) and MnSb (P6_3/mmc), and lies 137 meV per atom below the end members in this structure, from which the mixing energy is taken.", "The mixing energy takes the end members on their usual meshes, and would be 20.5 meV per atom with them on the cell's own k-points. In our tests on small cells of metals, the k-points left errors of up to 4 meV per atom in the mixing energy.", "The structure is the supercell's average, in GaSb's symmetry, and the atoms lie up to 0.12 Å from its sites. A learned potential took the relaxation's first steps, and DFT finished it.", "The formation energy is relative to α-Ga, antiferromagnetic δ-Mn (lower in r²SCAN+rVV10 than its usual form) and rhombohedral Sb."]}, "run_times": {"this_property": ["r²SCAN+rVV10 single point, 3 runs (2 atoms): from 3 s (6×6×6 k-mesh, spin-polarised) to 5 s (9×9×9 k-mesh) on 4 vCPUs, summing to 11 s.", "r²SCAN+rVV10 relaxation (2 atoms, 7×7×7 k-mesh, 4 steps): 5 s on 4 vCPUs (Intel Xeon 6975P-C).", "r²SCAN+rVV10 single point with band energies, 2 runs (2 atoms, 7×7×7 k-mesh): 3 s (bands at 9 k-points) and 4 s (bands at 83 k-points) on 4 vCPUs.", "r²SCAN+rVV10+SOC single point with band energies, 2 runs (2 atoms, 6×6×6 k-mesh): 4 s (with a search for the band edges over many further k-points) and 5 s (bands at 8 k-points) on 4 vCPUs.", "The learned potential PET-OMat, first guess at the structure, which DFT may not use (2 atoms): 7 s on 4 vCPUs (AMD EPYC).", "r²SCAN+rVV10 single point, 8 runs: from 5 s (2 atoms, 6×6×6 k-mesh, spin-polarised) to 52 s (2 atoms, 1,920 k-points, spin-polarised) on 4 vCPUs, summing to 2.3 min.", "r²SCAN+rVV10 single point, 3 runs (spin-polarised): from 8 s (8 atoms, 256 k-points, light settings) to 6.9 min (60 atoms, 4×4×4 k-mesh) on 16 vCPUs (AMD EPYC), summing to 7.2 min.", "r²SCAN+rVV10 relaxation, 2 runs (2 atoms, spin-polarised): 10 s (8×8×8 k-mesh, 5 steps) and 14 s (12×12×12 k-mesh, 4 steps) on 4 vCPUs (AMD EPYC).", "r²SCAN+rVV10 relaxation, 7 runs (spin-polarised): from 6 s (4 atoms, 432 k-points, 2 steps) to 7.2 min (60 atoms, 3×3×3 k-mesh, 5 steps) on 16 vCPUs (AMD EPYC), summing to 8.2 min.", "r²SCAN+rVV10 single point with band energies, 3 runs (2 atoms, 15×15×15 k-mesh, spin-polarised): from 13 s (bands at 25 k-points) to 16 s (bands at 132 k-points) on 4 vCPUs (Intel Xeon), summing to 42 s.", "The learned potential PET-OMat, relaxations of the shaken end members, with the choice of their supercell (60 atoms): 32 s on 4 vCPUs (AMD EPYC).", "icet and the learned potential PET-OMat, search for a special quasirandom structure, and its relaxation to start DFT from (60 atoms): 44 s on 4 vCPUs (AMD EPYC).", "Together these used 4.5 vCPU-hours.", "Of these, the runs added for a random alloy's supercell (methods run: r²SCAN+rVV10, a learned potential) used 4.5 vCPU-hours.", "A calculation may also rest on runs that weren't added for it.", "Its runs, timed or not, include those on its pure end members."]}}